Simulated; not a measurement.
{"formula": "Sr2BiV3O11", "space_group": "P-1", "property": "Bader charges", "method": {"name": "r²SCAN, with Bader's analysis of the density", "program": "our DFT code", "known_error": "In our tests on over 100 crystals, our DFT code's and VASP's mean charges of an element differed by 0.01 e in the median, and by about 0.3 e at most, in perchlorates, where our DFT code's match a calculation with all the electrons."}, "notes": ["Sites are numbered by element in the order of the structure's list, and are given only where an element's atoms differ by 0.05 e or more.", "A Bader charge is not an oxidation state: in a salt it's usually smaller, and in an alloy it also counts how the atoms share the space.", "Our own script averages the atoms' charges, and gives any maximum of the density on a bond between two like atoms of a non-metal or metalloid to those atoms.", "The values leave out spin–orbit coupling."], "values": {"mean_charges_e": {"Sr": 1.69, "Bi": 2.1, "V": 2.25, "O": -1.11}, "charges_of_unlike_sites_e": {"O1": -1.15, "O2": -1.13, "O3": -1.07, "O4": -1.04, "O5": -1.07, "O6": -1.11, "O7": -1.12, "O8": -1.21, "O9": -1.13, "O10": -1.13, "O11": -1.09}, "mean_basin_volumes_Å3": {"Sr": 16.9, "Bi": 17.0, "V": 7.5, "O": 15.7}}, "structure": {"cell": {"a": 6.984, "b": 7.009, "c": 10.225, "alpha": 98.87, "beta": 95.76, "gamma": 92.54}, "sites": [["Sr", "2i", 0.147, 0.2543, 0.4761], ["Sr", "2i", 0.1583, 0.6079, 0.8646], ["Bi", "2i", 0.3468, 0.076, 0.1406], ["V", "2i", 0.1392, 0.1114, 0.8351], ["V", "2i", 0.3423, 0.7634, 0.5391], ["V", "2i", 0.3683, 0.5769, 0.237], ["O", "2i", 0.0451, 0.0578, 0.2327], ["O", "2i", 0.084, 0.2584, 0.9726], ["O", "2i", 0.1634, 0.4655, 0.2633], ["O", "2i", 0.1861, 0.9139, 0.489], ["O", "2i", 0.2002, 0.2576, 0.7301], ["O", "2i", 0.1998, 0.6041, 0.5986], ["O", "2i", 0.3276, 0.7493, 0.1375], ["O", "2i", 0.3285, 0.9719, 0.8927], ["O", "2i", 0.4686, 0.1264, 0.3506], ["O", "2i", 0.4734, 0.6596, 0.4055], ["O", "2i", 0.4926, 0.4026, 0.1561]], "relaxed_in": "r²SCAN", "starting_structure": "a calculated one from the Materials Project"}, "ground_state": {"method": "r²SCAN", "program": "our DFT code", "energy_above_hull_meV_per_atom": 0, "magnetic_order": "none"}, "notes_on_the_results": {"notes": ["The remaining notes are on the crystal's structure and ground state.", "Without spin–orbit coupling, a wide gap in r²SCAN of an oxide of Bi is typically within about 10% of the measured edge of absorption."]}, "run_times": {"this_property": ["Our DFT code, r²SCAN single point with Bader charges (34 atoms, 96 k-points): 34 s on 16 vCPUs (AMD EPYC)."]}}